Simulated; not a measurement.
{"case": "Sn in place of Ga at the interface of Al(001) on GaAs(001), ending in As", "method": "The results below are calculated by density functional theory, and not measured. Each follows the name of its functional. The learned potential PET-MAD relaxed 54 starting structures. From its lowest and displacements of the best, r²SCAN in our DFT code (PAW, 500 eV, Gaussian smearing of 0.1 eV) relaxed 12 to 0.02 eV/Å on a shifted 3×3 k-mesh, and gave the listed sites' values on 5×5. The slab has a dipole correction. Its two ends are held, at the distance that PET-MAD's relaxation or else the clean cell gave, unless r²SCAN's stress across it was over 0.3 GPa and so reset that. HSE06, also in our DFT code, ran on the whole cell at r²SCAN's structures. Its value is its difference from r²SCAN on 3×3, added to r²SCAN's. Taking that on 2×2 instead moves the energies and shifts that are given by up to 0.03 eV. For 3 of HSE06's sites our DFT code warned that a state with a gap or unpaired electrons might lie lower, which wasn't pursued. Band edges are the bulk crystal's in the same functional, placed in the cell by the potential at its atoms. For the lower density, only each region's lowest site, and any undistorted rival of a distorted one, were relaxed again by r²SCAN in a wider cell, with spin where they had it and values on 3×3. The meshes leave a change of under about 0.03 eV between the densities unresolved. A site has spin only where a moment is given. Nothing has spin–orbit coupling.", "check_against_measurements": "Too few measurements were found to check this method on compounds: r²SCAN missed 5 measured shifts of the barrier, all but one by hydrogen at an unknown density, by 0.06 eV (root mean square), against 0.14 eV for guessing no change. At contacts on Si and Ge the same method failed its checks of both segregation energies and shifts. No measurement tested a segregation or partition energy at a contact on a compound, which site is lowest, the barriers themselves, or any value in HSE06 or at the lower density.", "numerical_checks": "In 24 cases at contacts, r²SCAN single points in VASP came within 0.08 eV of our DFT code's for one segregation energy each and any shift, and a finer k-mesh moved those by up to 0.04 eV. A longer search found no lower site for that energy but for a form of Se in Si that only a dense sheet can take. A slab thinner by a fifth moved four dopants' energies at one contact by up to 0.07 eV from the semiconductor's interior and 0.13 eV from the metal's.", "limits": "This is one ordered interface at 0 K, with one dopant atom in each cell. It has no steps, dislocations, vacancies, clusters or second phases, which can dominate a real sample, and nothing tests whether so much of the dopant would dissolve.", "interface": "Calculated figures here are r²SCAN's, unless another method is named. Al (fcc, space group Fm-3m, with a = 3.99 Å before straining) is laid with its (001) face on GaAs(001), and its [1 0 0] direction along the semiconductor's [1 1 0]. The semiconductor has r²SCAN's own lattice, and the contact is strained to fit it, by +0.4% both along that direction and across it. This orientation was picked because it fits a small cell, and needn't be the one in which a real film grows. The GaAs ends in a plane of 4 As. The next plane has 4 Al, and the one over it 8 Al. The bonds from the semiconductor to the contact, up to 1.2 times the sum of the covalent radii, are 8 As–Al of 2.50 Å. The slab has 29 Å of the semiconductor under 16 Å of the contact. The contact's far face is held on the strained crystal's sites, and is bare. Hydrogen closes 6 of the 8 bonds of the semiconductor's far face, and lone pairs fill the rest. The learned potential PET-MAD searched over where the contact begins and how the two lie, with single atoms of Al added or removed, and r²SCAN relaxed 10 of its lowest structures. The lowest of those was taken. Short anneals with that potential then found no lower arrangement of the same atoms. The search may have missed a lower structure, and kept only abrupt ones, so any mixing or further reaction of the two crystals is left out. The structure wasn't compared with a measured one.", "definitions": "The segregation energy is that of the cell with Sn on the lowest site found at the interface, less that with it on the lowest found in one side's interior, both in place of Ga. It is negative where the dopant prefers the interface, which reaches from about 5.2 Å under the boundary to 3.7 Å over it. The boundary is the height at which GaAs, below, meets Al. The energies in sites count from that lowest site at the interface. Every cell is neutral and has one dopant, so in an interior too the dopants form a sheet. Its carriers can pass to the other side, 1 to 2 nm away, so that reference isn't a bulk crystal's at a set Fermi level. The shift is the doped cell's barrier for electrons less the clean cell's, from the electrostatic potential at the deep atoms of each side, so that it includes any band bending in the first 1 to 2 nm. The barrier for holes changes by as much the other way. A barrier lies between the Fermi level and a band edge of bulk GaAs, and is negative where the Fermi level is in that band. It wasn't tried in place of As or Al or as an interstitial, where it may lie lower.", "warnings": ["Inside GaAs the dopant trades some charge with Al, which lowers that reference by an amount that depends on its depth and density.", "Some of these results are doubtful; see the notes after them."], "dopant_density_in_1e14_per_cm2": 1.56, "segregation_energy_eV": {"from the interior of GaAs": {"r2SCAN": -0.76, "HSE06": -0.84}}, "electron_barrier_shift_eV": {"r2SCAN": -0.47, "HSE06": -0.54}, "lowest_site_at_the_interface": {"relaxed_in": "r2SCAN", "place": "the second atomic layer of GaAs", "sort": "in place of Ga", "height_over_the_boundary_A": -2.2, "neighbours": "4 As at 2.61 Å", "replaces_atom": 74}, "barriers_eV": {"r2SCAN": {"clean": {"for electrons": 0.47, "for holes": 0.49}, "doped": {"for electrons": 0.0, "for holes": 0.96}}, "HSE06": {"clean": {"for electrons": 0.69, "for holes": 0.66}, "doped": {"for electrons": 0.15, "for holes": 1.2}}}, "at_a_lower_density_in_r2SCAN": {"dopant_density_in_1e14_per_cm2": 0.78, "segregation_energy_eV": {"from the interior of GaAs": null}, "electron_barrier_shift_eV": null, "neighbours_at_the_interface": "4 As at 2.61 Å"}, "sites": [{"relaxed_in": "r2SCAN", "place": "the interior of GaAs", "sort": "in place of Ga", "height_over_the_boundary_A": -13.5, "neighbours": "4 As at 2.63 to 2.64 Å", "replaces_atom": 39, "counts_as_the_interface": false, "energy_eV": {"r2SCAN": 0.76, "HSE06": 0.84}, "raises_the_upper_ends_levels_against_the_lowers_by_eV": {"r2SCAN": 1.03}}, {"relaxed_in": "r2SCAN", "place": "the sixth atomic layer of GaAs", "sort": "in place of Ga", "height_over_the_boundary_A": -7.8, "neighbours": "4 As at 2.60 to 2.62 Å", "replaces_atom": 43, "counts_as_the_interface": false, "energy_eV": {"r2SCAN": 0.52}, "raises_the_upper_ends_levels_against_the_lowers_by_eV": {"r2SCAN": 0.98}}, {"relaxed_in": "r2SCAN", "place": "the fourth atomic layer of GaAs", "sort": "in place of Ga", "height_over_the_boundary_A": -5.0, "neighbours": "4 As at 2.59 to 2.61 Å", "replaces_atom": 72, "counts_as_the_interface": true, "energy_eV": {"r2SCAN": 0.3, "HSE06": 0.31}, "electron_barrier_shift_eV": {"r2SCAN": -0.86, "HSE06": -0.98}}, {"relaxed_in": "r2SCAN", "place": "the second atomic layer of GaAs", "sort": "in place of Ga", "height_over_the_boundary_A": -2.2, "neighbours": "4 As at 2.61 Å", "replaces_atom": 74, "counts_as_the_interface": true, "energy_eV": {"r2SCAN": 0.0, "HSE06": 0.0}, "electron_barrier_shift_eV": {"r2SCAN": -0.47, "HSE06": -0.54}}], "change_in_an_electrons_potential_energy": {"about": "In r²SCAN, with the dopant on that lowest site: the median over the other atoms in slices of 4 Å, against the deep atoms of GaAs.", "height_over_the_boundary_A": [-29, -26, -22, -18, -14, -10, -6, -2, 2, 6, 10, 14, 17], "eV": [0.01, 0.0, 0.0, 0.0, 0.0, 0.0, -0.02, 0.03, 0.45, 0.47, 0.47, 0.47, 0.46]}, "why_null": ["For the lower density's energy from GaAs and the lower density's shift: the wider cell rearranged away from the dopant."], "structures": {"about": "Cartesian positions in Å, both relaxed in r²SCAN. The doped one has the lowest site at the interface, and began from PET-MAD's relaxed structure. Atoms count from 1.", "cell": [[8.0141, 0.0, 0.0], [0.0, 8.0141, 0.0], [0.0, 0.0, 59.9355]], "boundary_z": 36.67, "held_atoms": [1, 2, 8, 9, 15, 16, 22, 23, 29, 30, 31, 32, 33, 34, 122, 123, 127, 128, 132, 133, 137, 138, 142, 143, 147, 148, 152, 153, 157, 158], "clean": ["As 3.995 6.069 7.632", "Ga 6.172 2.026 9.239", "As 5.999 4.025 10.653", "Ga 8.002 7.999 12.073", "As 8.002 2.008 13.477", "Ga 2.000 6.017 14.912", "As 1.991 0.006 16.332", "As 3.995 1.874 8.020", "Ga 5.825 6.033 9.238", "As 5.998 0.018 10.654", "Ga 8.002 4.032 12.074", "As 8.002 6.016 13.508", "Ga 1.982 2.010 14.912", "As 1.991 4.013 16.332", "As 8.002 5.881 8.020", "Ga 1.818 2.026 9.239", "As 1.991 4.025 10.653", "Ga 3.995 0.025 12.075", "As 3.995 2.009 13.508", "Ga 5.989 6.017 14.912", "As 5.998 0.006 16.332", "As 8.002 2.061 7.632", "Ga 2.165 6.033 9.238", "As 1.992 0.018 10.654", "Ga 3.995 3.992 12.073", "As 3.995 6.015 13.478", "Ga 6.007 2.010 14.912", "As 5.998 4.013 16.332", "H 3.995 4.561 7.507", "H 3.995 0.508 7.383", "H 3.995 2.656 6.738", "H 8.002 6.661 6.736", "H 8.002 4.514 7.386", "H 8.002 0.553 7.507", "Ga 3.995 4.011 17.752", "As 3.994 6.016 19.169", "Ga 5.999 2.009 20.591", "As 5.998 4.013 22.011", "Ga 8.001 0.006 23.431", "As 8.001 2.009 24.850", "Ga 1.991 6.016 26.270", "As 1.990 0.006 27.690", "Ga 3.994 4.013 29.109", "Ga 3.995 0.008 17.752", "As 3.994 2.010 19.173", "Ga 5.997 6.017 20.591", "As 5.998 0.006 22.011", "Ga 8.001 4.013 23.431", "As 8.001 6.016 24.851", "Ga 1.990 2.009 26.270", "As 1.990 4.013 27.690", "Ga 3.994 0.006 29.109", "Ga 8.002 4.015 17.752", "As 8.001 6.017 19.173", "Ga 1.990 2.009 20.591", "As 1.991 4.013 22.011", "Ga 3.994 0.006 23.431", "As 3.994 2.009 24.851", "Ga 5.997 6.016 26.270", "As 5.997 0.006 27.690", "Ga 8.001 4.013 29.109", "Ga 8.002 0.004 17.751", "As 8.001 2.009 19.169", "Ga 1.992 6.017 20.591", "As 1.991 0.006 22.011", "Ga 3.994 4.013 23.431", "As 3.994 6.016 24.850", "Ga 5.998 2.009 26.270", "As 5.997 4.013 27.690", "Ga 8.001 0.006 29.109", "As 3.994 6.016 30.529", "Ga 5.997 2.009 31.949", "As 5.997 4.013 33.367", "Ga 8.000 0.005 34.785", "As 8.000 2.009 36.229", "Al 8.000 2.008 39.719", "Al 5.996 2.008 41.688", "Al 3.992 2.008 43.613", "Al 3.993 6.015 39.719", "Al 3.992 0.005 41.652", "Al 1.989 0.005 43.620", "Al 1.989 2.009 37.740", "As 3.994 2.009 30.529", "Ga 5.997 6.016 31.949", "As 5.997 0.006 33.367", "Ga 8.000 4.012 34.785", "As 8.000 6.016 36.229", "Al 5.996 0.005 39.626", "Al 5.996 6.015 41.688", "Al 3.992 6.015 43.613", "Al 5.996 4.012 39.626", "Al 3.992 4.012 41.652", "Al 1.989 4.012 43.620", "Al 1.989 6.016 37.740", "As 8.001 6.016 30.529", "Ga 1.990 2.009 31.949", "As 1.990 4.013 33.367", "Ga 3.993 0.005 34.785", "As 3.993 2.009 36.229", "Al 3.993 2.008 39.719", "Al 1.989 2.008 41.688", "Al 7.999 2.008 43.613", "Al 1.989 0.005 39.626", "Al 7.999 0.005 41.652", "Al 5.996 0.005 43.620", "Al 5.997 2.009 37.740", "As 8.001 2.009 30.529", "Ga 1.990 6.016 31.949", "As 1.990 0.006 33.367", "Ga 3.993 4.012 34.785", "As 3.993 6.016 36.229", "Al 1.989 4.012 39.626", "Al 1.989 6.015 41.688", "Al 7.999 6.015 43.613", "Al 8.000 6.015 39.719", "Al 7.999 4.012 41.652", "Al 5.996 4.012 43.620", "Al 5.996 6.016 37.740", "Al 5.996 2.008 45.585", "Al 3.992 2.008 47.532", "Al 1.988 2.008 49.483", "Al 7.998 2.008 51.447", "Al 6.001 2.008 53.435", "Al 3.992 0.005 45.579", "Al 1.988 0.005 47.539", "Al 7.999 0.005 49.479", "Al 5.995 0.004 51.447", "Al 3.997 0.004 53.435", "Al 5.996 6.015 45.585", "Al 3.992 6.015 47.532", "Al 1.988 6.015 49.483", "Al 7.998 6.015 51.447", "Al 6.001 6.015 53.435", "Al 3.992 4.012 45.579", "Al 1.988 4.012 47.539", "Al 7.999 4.012 49.479", "Al 5.995 4.011 51.447", "Al 3.997 4.011 53.435", "Al 1.988 2.008 45.585", "Al 7.999 2.008 47.532", "Al 5.995 2.008 49.483", "Al 3.991 2.008 51.447", "Al 1.994 2.008 53.435", "Al 7.999 0.005 45.579", "Al 5.995 0.005 47.539", "Al 3.991 0.005 49.479", "Al 1.988 0.004 51.447", "Al 8.004 0.004 53.435", "Al 1.988 6.015 45.585", "Al 7.999 6.015 47.532", "Al 5.995 6.015 49.483", "Al 3.991 6.015 51.447", "Al 1.994 6.015 53.435", "Al 7.999 4.012 45.579", "Al 5.995 4.012 47.539", "Al 3.991 4.012 49.479", "Al 1.988 4.011 51.447", "Al 8.004 4.011 53.435"], "doped": ["As 3.995 6.069 7.529", "Ga 6.172 2.026 9.136", "As 5.998 4.025 10.549", "Ga 8.002 7.999 11.966", "As 8.001 2.008 13.368", "Ga 1.999 6.017 14.801", "As 1.990 0.006 16.218", "As 3.995 1.874 7.917", "Ga 5.825 6.033 9.136", "As 5.998 0.018 10.549", "Ga 8.001 4.032 11.967", "As 8.001 6.016 13.399", "Ga 1.982 2.009 14.801", "As 1.990 4.013 16.218", "As 8.002 5.881 7.917", "Ga 1.818 2.026 9.136", "As 1.991 4.025 10.549", "Ga 3.994 0.025 11.968", "As 3.994 2.009 13.399", "Ga 5.989 6.017 14.801", "As 5.997 0.006 16.218", "As 8.002 2.061 7.530", "Ga 2.165 6.033 9.136", "As 1.991 0.018 10.549", "Ga 3.994 3.991 11.966", "As 3.994 6.015 13.368", "Ga 6.007 2.009 14.801", "As 5.998 4.013 16.218", "H 3.995 4.561 7.404", "H 3.995 0.508 7.281", "H 3.995 2.656 6.635", "H 8.002 6.661 6.633", "H 8.002 4.514 7.283", "H 8.002 0.553 7.404", "Ga 3.994 4.010 17.635", "As 3.993 6.016 19.051", "Ga 5.997 2.010 20.471", "As 5.996 4.012 21.890", "Ga 8.000 0.005 23.303", "As 8.000 2.007 24.722", "Ga 1.987 6.018 26.142", "As 1.988 0.005 27.566", "Ga 3.992 4.012 28.961", "Ga 3.994 0.008 17.636", "As 3.993 2.010 19.055", "Ga 5.995 6.016 20.471", "As 5.996 0.005 21.888", "Ga 8.000 4.013 23.307", "As 8.000 6.018 24.723", "Ga 1.987 2.006 26.143", "As 1.984 4.012 27.556", "Ga 3.993 0.005 28.984", "Ga 8.001 4.015 17.636", "As 8.001 6.016 19.056", "Ga 1.989 2.010 20.471", "As 1.990 4.012 21.890", "Ga 3.993 0.006 23.307", "As 3.993 2.008 24.727", "Ga 5.998 6.018 26.143", "As 5.998 0.005 27.566", "Ga 8.000 4.012 28.984", "Ga 8.001 0.003 17.636", "As 8.001 2.009 19.052", "Ga 1.991 6.016 20.471", "As 1.991 0.005 21.888", "Ga 3.993 4.012 23.309", "As 3.993 6.017 24.727", "Ga 5.999 2.006 26.143", "As 6.002 4.012 27.556", "Ga 8.000 0.004 28.988", "As 3.993 6.004 30.389", "Ga 5.989 2.047 31.817", "As 5.986 4.012 33.276", "Sn 8.000 0.005 34.732", "As 8.000 2.116 36.266", "Al 8.000 2.008 39.706", "Al 6.001 2.007 41.681", "Al 3.993 2.008 43.609", "Al 3.993 6.015 39.740", "Al 3.993 0.004 41.648", "Al 1.988 0.004 43.614", "Al 2.034 2.015 37.769", "As 3.993 2.019 30.388", "Ga 5.989 5.978 31.817", "As 5.890 0.005 33.188", "Ga 7.999 4.012 34.686", "As 8.000 5.908 36.266", "Al 5.999 0.004 39.605", "Al 6.001 6.016 41.681", "Al 3.993 6.015 43.609", "Al 5.994 4.012 39.618", "Al 3.993 4.011 41.654", "Al 1.987 4.012 43.614", "Al 2.034 6.008 37.769", "As 8.000 6.013 30.407", "Ga 1.996 2.048 31.817", "As 2.000 4.012 33.277", "Ga 3.992 0.005 34.773", "As 3.993 2.016 36.174", "Al 3.993 2.008 39.740", "Al 1.985 2.007 41.681", "Al 8.000 2.008 43.607", "Al 1.988 0.005 39.605", "Al 8.000 0.004 41.636", "Al 5.997 0.005 43.614", "Al 5.953 2.016 37.769", "As 8.000 2.010 30.407", "Ga 1.996 5.977 31.817", "As 2.095 0.005 33.187", "Ga 3.993 4.012 34.734", "As 3.993 6.007 36.174", "Al 1.993 4.012 39.618", "Al 1.985 6.016 41.681", "Al 8.000 6.015 43.607", "Al 8.000 6.014 39.706", "Al 8.000 4.012 41.637", "Al 5.998 4.012 43.614", "Al 5.953 6.007 37.769", "Al 5.996 2.008 45.586", "Al 3.992 2.008 47.531", "Al 1.988 2.008 49.479", "Al 7.998 2.008 51.447", "Al 6.001 2.008 53.436", "Al 3.992 0.005 45.576", "Al 1.988 0.005 47.538", "Al 7.999 0.005 49.481", "Al 5.995 0.005 51.447", "Al 3.997 0.005 53.436", "Al 5.996 6.015 45.586", "Al 3.992 6.015 47.531", "Al 1.988 6.015 49.479", "Al 7.998 6.015 51.447", "Al 6.001 6.015 53.436", "Al 3.992 4.012 45.576", "Al 1.989 4.012 47.537", "Al 7.999 4.012 49.480", "Al 5.995 4.012 51.447", "Al 3.997 4.012 53.436", "Al 1.989 2.008 45.586", "Al 7.999 2.008 47.530", "Al 5.995 2.008 49.479", "Al 3.991 2.008 51.447", "Al 1.994 2.008 53.436", "Al 7.999 0.005 45.576", "Al 5.996 0.005 47.538", "Al 3.992 0.005 49.480", "Al 1.988 0.005 51.447", "Al 8.004 0.005 53.436", "Al 1.989 6.015 45.586", "Al 7.999 6.015 47.530", "Al 5.995 6.015 49.480", "Al 3.991 6.015 51.447", "Al 1.994 6.015 53.436", "Al 8.000 4.012 45.575", "Al 5.995 4.012 47.537", "Al 3.992 4.012 49.481", "Al 1.988 4.012 51.447", "Al 8.004 4.012 53.436"]}, "notes_on_the_results": {"warnings": ["In r²SCAN the Fermi level of the doped cell lies at or past a band edge of GaAs. Carriers then limit the shift, which depends on the method's gap and the slab's thickness.", "In r²SCAN a site about halfway to the interior of GaAs differs from the like site there by −0.23 eV, so that reference depends on its depth or its neighbours."]}, "run_times": ["r²SCAN relaxation in our DFT code, 14 runs (158 atoms): 263 to 614 s each on 16 vCPUs (AMD EPYC, Intel Xeon).", "search of the dopant's sites with the learned potential PET-MAD (158 atoms): 279 s on 16 vCPUs (AMD EPYC).", "r²SCAN single point in our DFT code, 16 runs (158 atoms): 84 to 557 s each on 16 vCPUs (AMD EPYC).", "HSE06 single point in our DFT code, 4 runs (158 atoms): 186 to 672 s each on 60 vCPUs (AMD EPYC, Intel Xeon).", "HSE06 single point in our DFT code, 4 runs (158 atoms): 121 to 163 s each on 32 vCPUs (AMD EPYC).", "r²SCAN relaxation in our DFT code, 6 runs (316 atoms): 366 to 623 s each on 32 vCPUs (AMD EPYC).", "r²SCAN single point in our DFT code, 3 runs (316 atoms): 181 to 875 s each on 32 vCPUs (AMD EPYC).", "r²SCAN band edges of a bulk crystal in our DFT code, 2 runs (2 atoms): 5 to 7 s each on 16 vCPUs (AMD EPYC).", "HSE06 band edges of a bulk crystal in our DFT code (2 atoms): 8 s on 16 vCPUs (AMD EPYC)."]}